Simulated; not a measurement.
{"property": "migration barrier, by several methods", "host": "ZrO2", "host_structure": "monoclinic", "defect": "interstitial F", "charge": -1, "unpaired_electrons": 0, "definition": "The highest point of the lowest path that was found on which the guest can travel without end in at least one direction, counted from the defect's lowest form (a form is a relaxed local minimum), at a fixed charge and spin. As for diffusion in equilibrium, the path needn't pass through that form, though a guest that starts there has to get out of it first. The guest may take a host atom's site while that atom stays beside it (within 3.3 Å for the lowest form, unless the path has a lower one, and about 4.7 Å on the way, or 0.3 Å more in the larger cell). It leaves out the energy to form the defect, and any trapping at others. That path is r²SCAN's, for travel within the (1 0 0) plane. A rough first look in r²SCAN tried the charges +1 and −1. This one was taken as the lowest of those over part of the gap. It needn't be the stable one at a given Fermi level.", "in_every_method": "The structures are r²SCAN's, in fixed supercells on the host's r²SCAN lattice, and the other methods' values are at those. A method shares the doubts of those that it builds on. There is no zero-point, thermal or spin–orbit term, and the two functionals have no added dispersion term. The values are for supercells with no spin polarisation, and a state with opposite moments on two parts of the defect can be lower. A charged cell has a uniform background, and no correction, which would nearly cancel in a barrier.", "check_against_measurements": "The only measured barriers of interstitials in oxides were of H, Li and He in TiO₂, SnO₂ and In₂O₃. The methods agreed far better with each other than with those. The search can miss a lower form or path, which no later method would mend, and a measured barrier can include trapping or be along a harder direction.", "methods": [{"method": "r²SCAN", "program": "dft", "how": "Plane-wave PAW DFT, on the host's r²SCAN lattice, with the supercell fixed and all atoms free. Forms were relaxed from many starts and joined by climbing-image elastic bands, in r²SCAN at 420 eV, in 96 sites with one mean-value k-point. The search then went on from its low forms and hops in 240 sites with the Γ point. In all it took 184 relaxations and 122 bands in r²SCAN. r²SCAN's barrier is from single points on the deciding structures, at 520 eV with one mean-value k-point. Those runs were made earlier, and aren't among the times below.", "known_error": "It missed 5 measured barriers in oxides by 0.42 eV on average (at worst 1.16 too low).", "doubts": ["Some of these results are doubtful; see the notes after them."], "barrier_eV": 1.44, "notes_on_the_results": {"doubts": ["The lowest form's or the saddle's largest moves, in the smaller cell and then in HSE06, add up to over 0.8 Å, so HSE06's value is less sure. That was in the earlier runs, in which HSE06 also relaxed the structures."]}}, {"method": "HSE06", "program": "dft", "how": "r²SCAN's value, plus the change from r²SCAN to HSE06 in self-consistent single points, in 96 sites at 520 eV with one mean-value k-point.", "known_error": "It missed 5 measured barriers in oxides by 0.44 eV on average (at worst 1.17 too low).", "barrier_eV": 1.27}, {"method": "RPA+ on r²SCAN's orbitals", "program": "dft", "how": "r²SCAN's value, plus the change from r²SCAN to exact exchange with random-phase correlation and a local short-range correction, evaluated once on r²SCAN's orbitals. That is for the whole cell of 96 sites at 500 eV, without the cores' correlation, at the one k-point (½, ½, 0).", "known_error": "It missed 5 measured barriers in oxides by 0.47 eV on average (at worst 1.16 too low). Another k-point moved its change by up to 0.24 eV in a test with a small gap, and by 0.03 or less in four others.", "barrier_eV": 1.51, "each_run_with_its_scf": ["33.4 minutes on 32 vCPUs, with 25 GiB", "29.1 minutes on 32 vCPUs, with 25 GiB"]}, {"method": "RPA+ on HSE06's orbitals", "program": "dft", "how": "HSE06's value, plus the change from HSE06 to exact exchange with random-phase correlation and a local short-range correction, evaluated once on HSE06's orbitals. That is for the whole cell of 96 sites at 500 eV, without the cores' correlation, at the one k-point (½, ½, 0).", "known_error": "It missed 5 measured barriers in oxides by 0.47 eV on average (at worst 1.16 too low). Other k-points moved its change by up to 0.05 eV in five hops in Si and Ge.", "barrier_eV": 1.5, "each_run_with_its_scf": ["34.7 minutes on 32 vCPUs, with 37 GiB", "38.9 minutes on 32 vCPUs, with 37 GiB"]}, {"method": "CCSD(T) embedded in RPA+", "program": "dft", "how": "The value in RPA+ on HSE06's orbitals, plus the change when coupled cluster with singles, doubles and perturbative triples replaces it for a region around the defect, in the same cell and at the same k-point. It keeps about 8 to 11 virtual natural orbitals for each occupied one, with an MP2 correction for more. The rest of the crystal stays in RPA+.", "known_error": "It missed 5 measured barriers in oxides by 0.46 eV on average (at worst 1.13 too low). A larger region or more virtual orbitals moved it by up to 0.03 eV in five simple closed-shell hops.", "why_null": "It wasn't run, since a region of whole shells, with all the nearest neighbours of the atoms that change, would have over about 48 occupied orbitals, the limit that was set for these machines' memory.", "barrier_eV": null}], "structures": {"about": "r²SCAN's places in the smaller cell, in Å, of the atoms near the change, at the minimum and then at the saddle, where like atoms are paired by nearness. The saddle needn't lie beside the minimum, so the arrows needn't show a single hop, and an atom's periodic image may be nearer to the guest than the place that is shown.", "unit_cell_ang": [[5.154, 0.0, 0.0], [0.0, 5.226, 0.0], [-0.872, 0.0, 5.259]], "supercell_ang": [[-1.744, 0.0, 10.518], [9.436, 0.0, 5.259], [-0.872, 10.451, 5.259]], "atoms": ["F 0.00 0.00 0.00 → -0.65 0.64 -1.29", "O -1.29 1.51 -2.05 → -2.14 2.25 -1.75", "Zr -2.45 2.55 -3.69 → -2.52 2.70 -3.67", "Zr -0.65 3.00 -0.64 → -0.60 2.95 -0.58", "Zr -2.89 0.40 -1.05 → -2.90 0.45 -1.07", "Zr -1.02 -0.04 1.91 → -1.09 -0.04 1.99", "Zr -0.21 -0.12 -3.33 → -0.16 -0.16 -3.28", "O 0.82 -1.17 -1.77 → 0.86 -1.15 -1.58", "O -1.80 4.04 -2.28 → -1.83 4.40 -2.49", "Zr -0.57 -2.17 -0.62 → -0.62 -2.21 -0.67", "O -0.02 -1.84 1.48 → 0.19 -1.44 1.15", "O -3.64 1.05 -2.97 → -3.59 0.92 -3.08", "O -1.76 -1.14 -2.28 → -1.76 -1.23 -2.32", "Zr 2.13 0.34 -1.06 → 2.26 0.34 -1.06", "O 1.20 2.09 -0.43 → 1.16 1.90 -0.27", "O -1.83 1.51 0.59 → -1.79 1.49 0.73", "O -2.27 -1.12 0.33 → -2.20 -1.09 0.33", "O 0.67 1.09 2.28 → 0.61 1.12 2.34", "O -4.12 1.90 -0.34 → -4.22 1.77 -0.20", "O 1.46 1.04 -2.95 → 1.44 1.09 -2.88", "O -0.88 1.42 -4.70 → -0.92 1.45 -4.48", "O -2.23 4.16 0.35 → -2.20 4.14 0.33", "O 2.88 -1.12 0.35 → 2.96 -1.12 0.34"]}, "run_times": ["r²SCAN single point, in the DFT code, 2 runs (97 atoms): 11 s each on 16 vCPUs (AMD EPYC).", "HSE06 single point, in the DFT code, 2 runs (97 atoms): 57 s each on 16 vCPUs (AMD EPYC).", "RPA+ single point on r²SCAN's orbitals, in the DFT code, 2 runs (97 atoms): 1,748 to 2,008 s each on 32 vCPUs (AMD EPYC).", "RPA+ single point on HSE06's orbitals, in the DFT code, 2 runs (97 atoms): 2,081 to 2,333 s each on 32 vCPUs (AMD EPYC)."]}